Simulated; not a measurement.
{"formula": "AgScSe2", "space_group": "P-3m1", "property": "point defect", "of": {"defect": "interstitial Sc"}, "method": {"name": "r²SCAN supercell at one k-point, searched from several starting structures in PBEsol, corrected for its size, and set against HSE06's band edges", "program": "VASP 6.6.1, with our DFT code for the band edges and the permittivity, and pydefect 0.10.1 for the correction"}, "notes": ["Charges from +3 to +1 were calculated, in a supercell of 48 atoms whose images lie 10.2 Å apart. There, at one mean-value k-point, away from Γ, VASP relaxed ten defect structures with PBEsol, and then, with r²SCAN, the best at each charge that the defect held. A relaxation stops, often at its first step in the second functional, once it is predicted to gain under 4 meV more in the first or 8 meV in the second, and that gain is counted. One that runs out of steps may have up to 50 meV left. The size correction (after Kumagai and Oba) uses a static permittivity of 16 to 27 by axis.", "Only its likeliest places were calculated, so a lower one may have been missed. Only the nearest neighbours are listed, so longer bonds may be left out.", "The remaining notes are on the crystal's structure and ground state.", "r²SCAN puts Cu's and Ag's filled d levels too high, so such a compound's gap is typically 0.6 to 1.1 eV too narrow, and can close."], "caution": "Some of these results are doubtful; see the notes after them.", "structure": {"cell": {"a": 3.896, "c": 6.627}, "sites": [["Ag", "1a", 0, 0, 0], ["Sc", "1b", 0, 0, 0.5], ["Se", "2d", "1/3", "2/3", 0.2683]], "relaxed_in": "r²SCAN", "starting_structure": "a calculated one from the Materials Project"}, "values": {"host_band_gap_eV": 1.52, "stable_charges": [3, 2, 1, 0], "further_charges_may_be_stable": true, "transition_levels": [{"charges": "+3/+2", "above_valence_band_eV": 1.38, "below_conduction_band_eV": 0.14, "kind": "shallow donor"}, {"charges": "+2/+1", "above_valence_band_eV": 1.46, "below_conduction_band_eV": 0.06, "kind": "shallow donor"}, {"charges": "+1/0", "above_valence_band_eV": 1.5, "below_conduction_band_eV": 0.02, "kind": "shallow donor"}], "formation_energy_with_fermi_level_at_valence_band_top_eV": {"+3": 1.19, "+2": 2.57, "+1": 4.02, "0": 5.53}, "formation_energy_with_fermi_level_in_mid_gap_eV": 3.47, "growth_for_these_energies": {"favours_the_defect": "most", "chemical_potentials_from_elements_at_0_K_eV": {"Sc": -4.33}, "in_equilibrium_with": ["elemental Ag", "solid Sc₂Se₃ from the Materials Project"]}, "opposite_growth": {"chemical_potentials_from_elements_at_0_K_eV": {"Sc": -4.86}, "in_equilibrium_with": ["solid AgSe₂ (structure by analogy)"], "adds_to_formation_energy_eV": 0.53}}, "ground_state": {"method": "r²SCAN", "program": "our DFT code", "energy_above_hull_meV_per_atom": 0, "magnetic_order": "none"}, "notes_on_the_results": {"notes": ["Aligned by the mean electrostatic potential, HSE06's valence-band top lies 0.27 eV below r²SCAN's, and its conduction-band bottom 0.26 eV above r²SCAN's, whose gap is 0.98 eV with the supercell's settings. Unless it is said below, a deep level stays put while those edges move, so its depth changes by that edge's shift.", "The level (+3/+2) is shallow: no deeper state of its electron was found by a search that began in PBEsol, and a hydrogen-like model with a calculated band mass of 0.6 free-electron masses binds it by roughly 0.14 eV. The level (+2/+1) is shallow: no deeper state of its electron was found by a search that began in PBEsol, and a hydrogen-like model with a calculated band mass of 0.6 free-electron masses binds it by roughly 0.062 eV. The level (+1/0) is shallow: no supercell had that charge, and a hydrogen-like model with a calculated band mass of 0.6 free-electron masses binds it by roughly 0.016 eV.", "At a charge of +3, it has 4 Se at 2.52 Å, and 3 Ag atoms have moved 2.1 to 2.2 Å away from it.", "From its element at 0 K, whatever else that would form, it costs 4.33 eV less.", "Where Sc has a partly filled d or f shell, its levels are less sure, since r²SCAN misplaces such a shell. No run was made at a charge of 0, so a deeper state there isn't ruled out. No run was made at a negative charge, since the search stops where PBEsol shows no level of the defect's own for more electrons, so such a state isn't ruled out."], "on_the_method": {"known_error": "This sort of defect wasn't checked systematically, but donors' levels deeper than 0.1 eV were 0.4 eV from measured ones on average, and anion vacancies' 0.6 eV; formation energies were 0.5 eV off for Schottky and Frenkel pairs, nearly all in halides, and a like calculation of neutral oxygen vacancies was 0.8 eV off."}}, "run_times": {"this_property": ["Our DFT code, r²SCAN single point (4 atoms, 144 k-points): 5 s on 4 vCPUs (AMD EPYC).", "Our DFT code, HSE06 single point with band energies (4 atoms, 196 k-points, bands at 3 k-points): 34 s on 16 vCPUs (AMD EPYC).", "Our DFT code, r²SCAN single point with band energies (4 atoms, 243 k-points, bands at 4 k-points): 5 s on 4 vCPUs (AMD EPYC).", "Our DFT code, r²SCAN DFPT Γ-point phonons, permittivity and Born charges with their ground state (4 atoms, 196 k-points, 405-point k-mesh for the density and further k-points of its own for the field's response): 72 s on 4 vCPUs (AMD EPYC).", "pydefect, finite-size charge corrections, 14 runs: 2 to 3 s each on 4 vCPUs (AMD EPYC), summing to 35 s.", "Its runs, timed or not, include those on the perfect crystal, and any on an element, but not those behind its hull of competing phases."]}}